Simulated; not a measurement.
{"step": "SiBr2I* → SiBrI* + Br*", "face": "ScSi(010)", "about": "Part of a network of reactions for the thermal atomic layer deposition of ScSi on itself. The slab was cut from the crystal at rev-vdW-DF2's lattice (a = 3.975, b = 9.870, c = 3.658 Å), and is 7.6 Å thick, with its lowest 50% of atoms held and Sc and Si outermost. In rev-vdW-DF2 it had the lowest surface energy of 26 endings of 9 low-index faces that aren't polar, each in its smallest cell, at chemical potentials midway between those of the film's equilibria with its two neighbouring solids. In rev-vdW-DF2's tests of this slab with Cl, CO and an adatom, a finer k-mesh than the energies' moved an energy of adsorption by up to 0.01 eV (0.6%), a wider cell (where the site was the same) by 0.007 eV (0.3%), and more held layers by 0.02 eV (1.1%), where the percentages are of those energies' mean size. Its low work function can bring the program's warning of density in the vacuum, but 7.5 Å more vacuum moved the energies of HN(CH₃)₂, CH₃ and Br by at most 0.001 eV (0.1% of their binding).", "method": "Plane-wave PAW DFT in our DFT code. rev-vdW-DF2 made the structures and vibrations, from starts that learned potentials proposed, and r²SCAN+rVV10, optB88-vdW and RPBE are single points on those structures. optB88-vdW is close kin to rev-vdW-DF2, so their agreement shows little, and RPBE has no dispersion, so it binds large fragments too weakly. A star marks what is adsorbed. Each fragment is alone in its cell on a clean face, where a film that grows is crowded and rough. Energies are electronic, with no zero-point energy unless they say so. The slab is Sc32Si32, with its lowest 32 atoms held, in a cell of 1.16 nm² by 25 Å, with a dipole correction. Its k-mesh is 2×2 shifted for structures and 3×3 for energies, which are extrapolated from a Gaussian smearing of 0.2 eV. Each energy had a search for lower electronic states. rev-vdW-DF2's also tested for a magnet, and the other methods have spin only where it found one. Wavenumbers are with the slab held still, so by the reduced mass the stretch of a bond to one of its atoms is too low, by up to about half where that atom is much the lighter. Reactants and products are each at their lowest found, and apart, from runs that aren't among those timed here. Atoms count as bonded within 1.22 times the sum of their covalent radii plus 0.1 Å, and hollows of different stacking aren't told apart.", "search": "The learned potential PET-MAD began 18 scans and 40 guesses with the bonds half made, and refined the lowest, which it also tried at 24 other places. Another learned potential climbed from 32 copies of the lowest tops. DFT tried 4 of the lowest paths, and a lower one may exist. Moves between sites and conformers are taken to be faster than the step. One calculator jumped between all these structures, which is the likely cause of any warning on its trajectory's energy.", "known_errors": ["Against 15 barriers of small molecules on Ru, Rh, Ir and NiAl, derived from measurements (three are those of functionals that match molecular beams, one of them RPBE), the mean absolute error was 0.41 eV (46% of the mean size) in rev-vdW-DF2, 0.50 (55%) in r²SCAN+rVV10, 0.35 (39%) in optB88-vdW and 0.16 (18%) in RPBE. On average rev-vdW-DF2 put the 7 from the gas 0.56 eV (77%) too low, the 5 splittings on the surface 0.29 eV (31%) too low and the 3 recombinations 0.28 eV (22%) too high. In rev-vdW-DF2, 29 differences between them of over 0.2 eV (0.87 on average) were 58% off, and 86% had the right sign. So rev-vdW-DF2 missed our pass mark (0.2 eV and 25%, with differences under 50% off and 85% right in sign). RPBE met it. Trends between faces are barely tested. No measured case had a halogen, a precursor or a large ligand, or was on Mo or a silicide.", "A random 162 steps were searched again on PET-MAD alone, about three times as hard and from another seed. In rev-vdW-DF2 its top was over 0.1 eV lower (about 14% of a typical barrier) in 24, and that much higher in 11. Only 10 of the lower ones were converged saddles that lead to the products, and those were at most 0.5 eV lower.", "As a test of the program alone, VASP made r²SCAN+rVV10 single points on the same structures for 1099 steps of smaller fragments without spin. Its barriers differed from our DFT code's by a mean 0.004 eV (0.6% of their mean size), and by at most 0.03."], "outcome": "The top is a saddle that was converged on DFT's forces, with a negative curvature along its mode. DFT relaxations from its two sides gave the structures before and after it. Those could stop at 0.05 eV/Å, so either may be a shelf and no true minimum.", "top_above_the_reactants_eV": {"rev-vdW-DF2": 0.05, "r²SCAN+rVV10": 0.06, "optB88-vdW": 0.05, "RPBE": 0.05, "range": "0.01 eV, of values near zero (0.01 eV without RPBE)"}, "reaction_energy_eV": {"rev-vdW-DF2": -0.99, "r²SCAN+rVV10": -1.14, "optB88-vdW": -1.0, "RPBE": -1.14, "range": "0.15 eV, 14% of their mean size (0.15 eV without RPBE)", "signs": "agree"}, "rates": {"about": "By transition-state theory, at kT/h over the highest in free energy of the top and the two sides, with no tunnelling, diffusion or count of equivalent paths. Where two fragments meet, a constant is per site, and is to be multiplied by both coverages. The adsorbate's atoms vibrate harmonically on a rigid slab, with imaginary modes and those under 50 cm⁻¹ raised to that, which understates the entropy of what is loosely bound.", "°C": [200, 300, 400], "forward": {"rev-vdW-DF2_zero_point_change_to_the_top_eV": -0.01, "rev-vdW-DF2_prefactor_over_the_top_at_300_°C_per_s": "2.9e+12", "log10_rate_constant_per_s": {"rev-vdW-DF2": [12.0, 12.1, 12.2], "r²SCAN+rVV10": [11.9, 12.0, 12.1], "optB88-vdW": [12.0, 12.1, 12.2], "RPBE": [12.0, 12.1, 12.2], "range": [0.1, 0.1, 0.1], "range_without_RPBE": [0.1, 0.1, 0.1]}}, "backward": {"rev-vdW-DF2_zero_point_change_to_the_top_eV": 0.0, "rev-vdW-DF2_prefactor_over_the_top_at_300_°C_per_s": "2.2e+12", "log10_rate_constant_per_s": {"rev-vdW-DF2": [1.3, 3.3, 4.6], "r²SCAN+rVV10": [-0.3, 1.9, 3.4], "optB88-vdW": [1.2, 3.1, 4.5], "RPBE": [-0.2, 2.0, 3.5], "range": [1.6, 1.4, 1.2], "range_without_RPBE": [1.6, 1.4, 1.2]}}}, "in_rev-vdW-DF2": {"apart": {"SiBr2I*": "Br to 1 Sc; Si to 1 Sc; I to 2 Sc", "Br*": "Br to 2 Sc", "SiBrI*": "Si to 2 Sc and 1 Si; I to 2 Sc"}, "along_the_path": {"before": {"eV_against_the_top_on_the_structures_mesh": -0.04, "parting_Br1–Si2_Å": 2.5, "bonded": "Br to 1 Sc; Si to 1 Sc; I to 2 Sc"}, "top": {"eV_against_the_top_on_the_structures_mesh": 0.0, "parting_Br1–Si2_Å": 2.83, "bonded": "Br to 1 Sc; Si to 1 Sc and 1 Si; I to 2 Sc"}, "after": {"eV_against_the_top_on_the_structures_mesh": -2.36, "parting_Br1–Si2_Å": 4.21, "bonded": "Br to 2 Sc (×2); Si to 2 Sc and 1 Si; I to 2 Sc"}}, "at_the_top": {"bonds_to_the_slab_Å": {"Br1–Sc(s)": [2.61], "Si2–Sc(s)": [2.66], "Si2–Si(s)": [2.93], "I4–Sc(s)": [3.06, 3.08]}, "own_bonds_Å": {"Br1–Si2": 2.83, "Si2–Br3": 2.32, "Si2–I4": 2.73}, "bader_charge_e": -1.21, "bader_charges_e": {"Br1": -0.62, "Si2": 0.56, "Br3": -0.63, "I4": -0.52}, "work_function_eV": {"clean": 2.93, "with_it": 4.19}, "d_band_centre_of_the_bonded_atoms_when_clean_eV": 1.38, "largest_move_of_a_slab_atom_Å": 0.18, "wavenumbers_cm-1": "59i 21 35 38 50 67 81 93 104 154 227 333", "structure_Å": "Br1 0.00 0.00 2.77; Si2 1.13 2.53 2.18; Br3 1.92 2.82 4.34; I4 -1.29 3.72 2.60; Sc(s) 0.28 -0.10 0.18; Si(s) 0.05 2.53 -0.54; Sc(s) 2.71 2.55 0.04; Sc(s) -0.20 5.18 0.11; Sc(s) -2.61 2.59 0.08"}}, "notes": ["Past the top further bonds part, to give SiI* + 2 Br*, so the path doesn't end at the equation's products, and any backward rate follows only from detailed balance."], "run_times": ["a search for a fragment's poses with the learned potential PET-MAD (68 atoms): 666 s on 16 vCPUs (Intel Xeon).", "a search for a step's saddles with the learned potential PET-MAD (68 atoms): 1,770 s on 16 vCPUs (Intel Xeon).", "rev-vdW-DF2 search for a saddle and its ends in our DFT code, with the learned potential PET-MAD choosing the steps, 2 runs (68 atoms): 475 to 1,005 s each on 16 vCPUs (AMD EPYC).", "rev-vdW-DF2 relaxation of a slab in our DFT code (64 atoms): 66 s on 16 vCPUs (Intel Xeon).", "rev-vdW-DF2 single point on a slab in our DFT code, with a search for lower electronic states, 3 runs (64 to 68 atoms): 26 to 298 s each on 16 vCPUs (AMD EPYC, Intel Xeon).", "r²SCAN+rVV10 single point on a slab in our DFT code, with a search for lower electronic states, 2 runs (64 to 68 atoms): 99 to 222 s each on 16 vCPUs (AMD EPYC, Intel Xeon).", "optB88-vdW single point on a slab in our DFT code, with a search for lower electronic states, 2 runs (64 to 68 atoms): 34 to 71 s each on 16 vCPUs (AMD EPYC, Intel Xeon).", "RPBE single point on a slab in our DFT code, with a search for lower electronic states, 2 runs (64 to 68 atoms): 29 to 48 s each on 16 vCPUs (AMD EPYC, Intel Xeon).", "searches for saddles and their ends with a learned potential, and not DFT (68 atoms): 19 s on one shared H100.", "rev-vdW-DF2 force constants of an adsorbate by finite differences in our DFT code (68 atoms): 493 s on 16 vCPUs (Intel Xeon)."]}